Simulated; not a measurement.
{"formula": "HfNb(PO4)3", "space_group": "R3c", "property": "Bader charges", "method": {"name": "r²SCAN, with Bader's analysis of the density", "program": "our DFT code", "known_error": "In our tests on over 100 crystals, our DFT code's and VASP's mean charges of an element differed by 0.01 e in the median, and by about 0.3 e at most, in perchlorates, where our DFT code's match a calculation with all the electrons."}, "notes": ["Sites are numbered by element in the order of the structure's list, and are given only where an element's atoms differ by 0.05 e or more.", "A Bader charge is not an oxidation state: in a salt it's usually smaller, and in an alloy it also counts how the atoms share the space.", "Our own script averages the atoms' charges, and gives any maximum of the density on a bond between two like atoms of a non-metal or metalloid to those atoms.", "The values leave out spin–orbit coupling.", "The remaining notes are on the crystal's structure and ground state.", "In a wide-gap oxide of Ti, V, Nb, Ta, Mo or W, the gap in r²SCAN is typically 0 to 15% below the measured edge of absorption, by our tests."], "values": {"mean_charges_e": {"Hf": 2.88, "Nb": 3.03, "P": 3.93, "O": -1.47}, "charges_of_unlike_sites_e": {"O1": -1.52, "O2": -1.41, "O3": -1.51, "O4": -1.45}, "mean_basin_volumes_Å3": {"Hf": 9.8, "Nb": 8.9, "P": 2.8, "O": 16.7}}, "structure": {"cell": {"a": 8.781, "c": 22.522}, "sites": [["Hf", "6a", 0, 0, -0.0016], ["Nb", "6a", 0, 0, 0.2155], ["P", "18b", 0.0564, 0.3813, 0.2745], ["O", "18b", 0.0231, 0.1967, 0.5534], ["O", "18b", 0.0439, 0.2003, 0.2647], ["O", "18b", 0.1453, 0.4602, 0.6179], ["O", "18b", 0.1739, 0.4665, 0.3295]], "relaxed_in": "r²SCAN", "starting_structure": "a calculated one from the Materials Project"}, "ground_state": {"method": "r²SCAN", "program": "our DFT code", "energy_above_hull_meV_per_atom": 0, "magnetic_order": "none"}, "notes_on_the_results": {"notes": ["The basins leave out 9% of the cell, where the density is under 0.001 electrons per bohr³."]}, "run_times": {"this_property": ["Our DFT code, r²SCAN single point with Bader charges (34 atoms, 108 k-points): 27 s on 16 vCPUs (AMD EPYC)."]}}